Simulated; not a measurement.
{"formula": "LaCu3Au2", "space_group": "P6/mmm", "property": "plasma frequency and Fermi velocity", "method": {"name": "r²SCAN", "program": "The DFT code and BoltzTraP2 26.3.1", "known_error": "In our tests on 28 metals, its plasma frequencies missed the measured ones by 13% in the median and were mostly too high, most of all in the magnets Fe and FeSn, at 1.7 and 2.6 times the measured."}, "notes": ["BoltzTraP2 interpolated the bands from 363 irreducible k-points. The sums over the Fermi surface are at 300 K, without spin–orbit coupling. The plasma frequency is Drude's, unscreened. All electrons are taken to have one mean free path λ, which isn't calculated. Correlations that make electrons heavier are left out."], "values": {"plasma_frequency_eV": 5.26, "rms_fermi_velocity_1e5_m_per_s": 6.23, "resistivity_times_mean_free_path_1e-16_ohm_m2": 11.7, "lowest_plasma_frequency_eV": 4.55, "highest_plasma_frequency_eV": 6.45, "resistivity_times_mean_free_path_along_best_axis_1e-16_ohm_m2": 8.59, "resistivity_times_mean_free_path_along_worst_axis_1e-16_ohm_m2": 14.3}, "structure": {"cell": {"a": 5.372, "c": 4.297}, "sites": [["La", "1a", 0, 0, 0], ["Cu", "3g", 0.5, 0, 0.5], ["Au", "2c", "1/3", "2/3", 0]], "relaxed_in": "r²SCAN", "starting_structure": "a calculated one from the Alexandria database"}, "ground_state": {"method": "r²SCAN", "program": "dft", "energy_above_hull_meV_per_atom": 84, "magnetic_order": "none"}, "notes_on_the_results": {"notes": ["The plasma frequency is 4.55 eV in the ab plane and 6.45 along c, with a root mean square of 5.26. On their own k-mesh, these sums have 0.49 states per eV and atom at the Fermi level.", "The resistivity times λ is 14.3 × 10⁻¹⁶ Ω m² in the ab plane and 8.59 along c, with a harmonic mean of 11.7."]}, "run_times": {"this_property": ["r²SCAN single point with band energies, 4 runs (6 atoms, 576 k-points): from 14 s (bands at 72 k-points) to 40 s (bands at 320 k-points) on 4 vCPUs (AMD EPYC), summing to 1.7 min.", "r²SCAN single point with band energies (6 atoms, 576 k-points, bands at 363 k-points): 8 s on 16 vCPUs (AMD EPYC).", "BoltzTraP2, band interpolation and Boltzmann transport, 3 runs (6 atoms, 5 bands): from 7 s (72 irreducible k-points) to 11 s (363 irreducible k-points) on 4 vCPUs (AMD EPYC), summing to 25 s.", "Together these used 11 vCPU-minutes."]}}